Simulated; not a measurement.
{"formula": "Hf3Ni20B6", "space_group": "Fm-3m", "property": "core-level shift in X-ray photoemission", "of": {"line": "Hf 4f", "reference": "hafnium, in space group 194"}, "method": {"name": "r²SCAN without spin–orbit coupling, with a core electron lifted to the Fermi level on one atom in a supercell of 116 atoms, and the valence electrons relaxed (ΔSCF). Our own script subtracts the reference crystal's result", "program": "VASP 6.6.1", "known_error": "In our tests on 43 lines of metals it missed the measured shifts by 0.3 eV on average, and Pd's and Pt's in intermetallics were about 0.6 too high."}, "notes": ["The sites of Hf are numbered as the structure lists them, and a value without a site is the mean over its atoms.", "A positive shift is a higher binding energy than the reference's. The initial-state part is from the level's depth in the ground state, and the screening part is positive where the hole is screened less well than in the reference. Satellites, vibrations and surfaces are left out.", "The level's depth is from the crystal's own cell, and the screening part from two runs of the supercell with the same settings, with the hole and without. There the hole's atom is a species of its own, and the others may have softer PAW files.", "The reference was calculated at its measured structure."], "values": {"binding_energy_from_the_fermi_level_eV": 14.24, "binding_energy_shift_eV": 0.04, "initial_state_part_eV": -0.26, "screening_part_eV": 0.3, "binding_energy_from_the_fermi_level_by_site_eV": {"Hf1": 13.93, "Hf2": 14.4}, "binding_energy_shift_by_site_eV": {"Hf1": -0.27, "Hf2": 0.2}, "initial_state_part_by_site_eV": {"Hf1": -0.59, "Hf2": -0.09}, "screening_part_by_site_eV": {"Hf1": 0.32, "Hf2": 0.29}, "counted_from": "the Fermi level", "reference_counted_from": "the Fermi level"}, "structure": {"cell": {"a": 10.573}, "sites": [["Hf", "4a", 0, 0, 0], ["Hf", "8c", 0.25, 0.25, 0.25], ["Ni", "32f", 0.386, 0.386, 0.386], ["Ni", "48h", 0, 0.1724, 0.1724], ["B", "24e", 0.2671, 0, 0]], "relaxed_in": "r²SCAN", "starting_structure": "a calculated one from the Materials Project"}, "ground_state": {"method": "r²SCAN", "program": "our DFT code", "energy_above_hull_meV_per_atom": 0, "magnetic_order": "none"}, "run_times": {"this_property": ["VASP, r²SCAN ground state with its core levels, 2 runs: 29 s (2 atoms, 5,733 k-points) and 18 min (29 atoms, 7×7×7 k-mesh) on 16 vCPUs (AMD EPYC).", "VASP, r²SCAN ΔSCF core-level binding energy from a ground state and a core-hole run, 3 runs: from 8.0 min (36 atoms, 48 k-points) to 48 min (116 atoms, 3×3×3 k-mesh) on 16 vCPUs (AMD EPYC), summing to 95 min.", "Together these used 30 vCPU-hours.", "Its runs, timed or not, include those on its reference."]}}